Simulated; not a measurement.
{"material": "amorphous Hf₀.₈Al₀.₂O₁.₉ on InP", "family": "amorphous insulators on silicon, germanium and other cubic channels", "design": {"channel": "InP", "host": "Hf", "guest": "Al", "share": 0.2, "nitrogen": 0}, "what": "one cell of amorphous Hf₀.₈Al₀.₂O₁.₉", "formula": "Al8Hf32O76", "method": "Quenched from the melt with the learned potential PET-MAD, which also gave the vibrations, and relaxed with its cell in r²SCAN (our DFT code). The gap with vibrations is from one snapshot, so its difference from the gap at rest is noisy. A gap is at Γ. It passes over one filled level for every 20 anions, and up to as many empty ones that are spread over fewer than ten atoms. The optical permittivity is from r²SCAN in VASP.", "check_against_measurements": {"summary": "This method failed its check, against internal photoemission from one group on 12 channels and photoemission from seven groups on silicon. Between channels, a change in the insulator's conduction edge over the channel's valence edge was 0.68 eV off (root mean square), where 0.5 was allowed and predicting no change gives 0.70. A change of insulator was 0.69 eV off for electrons, against 0.64, and 0.87 for holes, against 0.92. Without silica, both were about twice as far off as predicting no change. Against internal photoemission, the conduction edges of insulators other than silica lay 0.5 eV too low on silicon, on average, and 0.5 eV too high on germanium. Barriers for holes were 0.7 eV too high on average, and Al₂O₃'s and HfO₂'s on silicon 0.9 to 2.3 eV too high. Nine of the alloy channels weren't compared, SiGe among them. The channel's gap, which the barrier for electrons subtracts, is unchecked, as are the density, the permittivity and the bonds.", "properties": {}}, "caveats": ["By our own rule, a cell is partly crystallised if its cations' strongest Bragg peak is over half a perfect crystal's. Glassy ones have 0.15 to 0.4 of it, and some lie between.", "The hybrid's gaps of these glasses can miss those of real films by about 2 eV either way. Silica's is 9.9 eV against a measured 8.9 (Afanas'ev and Stesmans, 2000)."], "quench_ps": 13.8, "partly_crystallised": false, "density_g_cm3": 7.94, "optical_permittivity_zz": 3.74, "gap_ev": {"r2scan": 4.674, "hse06": 5.77, "dielectric_dependent_pbe0": 6.694, "dielectric_dependent_pbe0_with_vibrations": 6.729}, "cations": {"Al": {"anions_around": 4.5, "median_bond_angstrom": 1.79}, "Hf": {"anions_around": 6.344, "median_bond_angstrom": 2.113}}, "largest_force_left_ev_angstrom": 0.043, "structure_from_learned_potential": {"lattice_angstrom": [[11.472, 0.0, 0.0], [0.0, 11.472, 0.0], [0.0, 0.0, 11.472]], "sites_fractional": [["O", 0.1524, 0.9113, 0.6836], ["Hf", 0.1112, 0.095, 0.6724], ["O", 0.2647, 0.0584, 0.57], ["Hf", 0.9677, 0.1857, 0.0959], ["Hf", 0.9309, 0.8458, 0.0821], ["O", 0.7151, 0.4523, 0.353], ["O", 0.8218, 0.673, 0.4331], ["Hf", 0.8098, 0.3917, 0.9242], ["Al", 0.4338, 0.386, 0.552], ["O", 0.7011, 0.074, 0.8664], ["O", 0.3121, 0.2937, 0.9945], ["O", 0.2803, 0.4137, 0.7979], ["O", 0.4842, 0.4466, 0.9424], ["O", 0.3033, 0.6379, 0.8934], ["Hf", 0.3499, 0.2351, 0.8132], ["O", 0.507, 0.8916, 0.0012], ["O", 0.9656, 0.693, 0.0056], ["Hf", 0.6789, 0.0753, 0.2516], ["O", 0.1386, 0.5411, 0.0162], ["O", 0.0862, 0.6981, 0.7918], ["O", 0.0635, 0.6642, 0.4664], ["Hf", 0.7107, 0.4474, 0.6379], ["O", 0.9464, 0.2235, 0.2617], ["Hf", 0.2509, 0.5331, 0.6683], ["O", 0.3454, 0.0602, 0.0923], ["O", 0.7999, 0.3227, 0.7361], ["Hf", 0.9885, 0.3399, 0.6089], ["Al", 0.713, 0.149, 0.0039], ["O", 0.8578, 0.4561, 0.5406], ["Hf", 0.5616, 0.3691, 0.3322], ["O", 0.8062, 0.1031, 0.1242], ["Al", 0.5441, 0.3761, 0.0689], ["Hf", 0.4162, 0.1219, 0.4896], ["O", 0.013, 0.991, 0.0293], ["O", 0.4706, 0.2932, 0.1811], ["Hf", 0.9731, 0.5276, 0.093], ["O", 0.8758, 0.2245, 0.5146], ["O", 0.5942, 0.3716, 0.5437], ["O", 0.0724, 0.4913, 0.6704], ["O", 0.456, 0.7665, 0.5349], ["Hf", 0.9479, 0.559, 0.3997], ["O", 0.5057, 0.6674, 0.7811], ["Hf", 0.4184, 0.7793, 0.8941], ["O", 0.0279, 0.6189, 0.2451], ["Hf", 0.8653, 0.0379, 0.5248], ["O", 0.4641, 0.5039, 0.3884], ["Hf", 0.7898, 0.8157, 0.3382], ["Hf", 0.2986, 0.4718, 0.9722], ["O", 0.8878, 0.4652, 0.2493], ["O", 0.2215, 0.3623, 0.2432], ["O", 0.1752, 0.9395, 0.253], ["O", 0.1415, 0.1493, 0.1154], ["Hf", 0.7644, 0.7561, 0.6036], ["Hf", 0.196, 0.3283, 0.4102], ["O", 0.5342, 0.0545, 0.364], ["O", 0.6855, 0.492, 0.8182], ["O", 0.7653, 0.852, 0.0407], ["O", 0.9654, 0.3557, 0.0513], ["O", 0.1313, 0.2465, 0.5614], ["Hf", 0.0635, 0.7777, 0.6101], ["O", 0.1538, 0.8508, 0.4657], ["O", 0.6687, 0.838, 0.4709], ["O", 0.0036, 0.2291, 0.7417], ["O", 0.426, 0.2876, 0.4258], ["O", 0.9426, 0.8411, 0.2563], ["O", 0.3609, 0.5333, 0.1183], ["O", 0.2626, 0.1631, 0.3496], ["O", 0.1219, 0.7986, 0.1113], ["O", 0.0311, 0.3951, 0.4256], ["Hf", 0.5156, 0.8711, 0.3895], ["Hf", 0.1206, 0.7613, 0.3042], ["Hf", 0.4055, 0.604, 0.2631], ["O", 0.5901, 0.4771, 0.1781], ["O", 0.468, 0.1093, 0.8686], ["O", 0.4923, 0.7553, 0.252], ["O", 0.2653, 0.6789, 0.3128], ["O", 0.7318, 0.6846, 0.2168], ["O", 0.6547, 0.6151, 0.6051], ["Al", 0.5659, 0.564, 0.8808], ["Hf", 0.3223, 0.8767, 0.607], ["Hf", 0.1475, 0.7096, 0.9557], ["Hf", 0.1802, 0.0159, 0.4075], ["O", 0.649, 0.8966, 0.2492], ["O", 0.906, 0.6762, 0.672], ["O", 0.6932, 0.236, 0.3209], ["O", 0.6651, 0.3015, 0.0072], ["O", 0.9334, 0.4972, 0.8708], ["O", 0.6785, 0.8491, 0.7205], ["O", 0.4205, 0.8843, 0.7567], ["O", 0.2718, 0.4356, 0.5231], ["O", 0.4972, 0.0174, 0.5981], ["O", 0.8557, 0.2089, 0.9382], ["O", 0.801, 0.0068, 0.3657], ["Hf", 0.2982, 0.2312, 0.1615], ["Al", 0.5059, 0.6524, 0.6273], ["Al", 0.7373, 0.5253, 0.2096], ["Hf", 0.8474, 0.316, 0.3628], ["O", 0.9017, 0.8601, 0.5368], ["O", 0.5926, 0.0921, 0.0912], ["O", 0.7272, 0.0778, 0.6419], ["O", 0.4299, 0.5196, 0.6351], ["O", 0.9427, 0.0274, 0.6986], ["O", 0.2196, 0.1348, 0.8018], ["O", 0.7922, 0.5126, 0.0582], ["Hf", 0.5944, 0.9964, 0.7405], ["Al", 0.4735, 0.0428, 0.0101], ["O", 0.3574, 0.9416, 0.4291], ["O", 0.2614, 0.856, 0.9544], ["Al", 0.9865, 0.5845, 0.7641], ["Hf", 0.1868, 0.9712, 0.0807], ["Hf", 0.6236, 0.7842, 0.1055], ["Hf", 0.8379, 0.1495, 0.769], ["O", 0.5524, 0.6723, 0.9917], ["O", 0.0367, 0.0557, 0.4903], ["O", 0.2468, 0.7071, 0.6311], ["O", 0.4057, 0.2544, 0.6455]]}, "structure_after_r2scan": {"lattice_angstrom": [[11.641, 0.267, 0.016], [0.267, 11.565, 0.084], [0.016, 0.084, 11.104]], "sites_fractional": [["O", 0.1453, 0.9046, 0.6894], ["Hf", 0.1128, 0.0877, 0.6792], ["O", 0.2642, 0.0497, 0.5754], ["Hf", 0.9684, 0.1855, 0.0981], ["Hf", 0.933, 0.8539, 0.0725], ["O", 0.7067, 0.4513, 0.3588], ["O", 0.8285, 0.6738, 0.4353], ["Hf", 0.8101, 0.3929, 0.9266], ["Al", 0.428, 0.387, 0.5563], ["O", 0.7061, 0.0846, 0.865], ["O", 0.3205, 0.2912, 0.9954], ["O", 0.2773, 0.4083, 0.8], ["O", 0.4842, 0.4488, 0.9415], ["O", 0.3065, 0.6333, 0.8896], ["Hf", 0.3415, 0.2287, 0.8159], ["O", 0.5108, 0.8929, 0.9907], ["O", 0.9693, 0.6997, 0.996], ["Hf", 0.6759, 0.0787, 0.2551], ["O", 0.139, 0.54, 0.0151], ["O", 0.0957, 0.6802, 0.7831], ["O", 0.0653, 0.6685, 0.4646], ["Hf", 0.7089, 0.4478, 0.6313], ["O", 0.9428, 0.2239, 0.2669], ["Hf", 0.2447, 0.5366, 0.6749], ["O", 0.3474, 0.0551, 0.0897], ["O", 0.8094, 0.3313, 0.7359], ["Hf", 0.9932, 0.3372, 0.6119], ["Al", 0.7158, 0.1536, 0.0063], ["O", 0.8578, 0.451, 0.5329], ["Hf", 0.5584, 0.3673, 0.3369], ["O", 0.8068, 0.1035, 0.1288], ["Al", 0.5445, 0.3782, 0.0715], ["Hf", 0.4111, 0.1219, 0.4931], ["O", 0.0143, 0.9998, 0.0248], ["O", 0.4724, 0.2944, 0.1835], ["Hf", 0.9692, 0.5292, 0.0865], ["O", 0.879, 0.2238, 0.5225], ["O", 0.5881, 0.3684, 0.5509], ["O", 0.0689, 0.4848, 0.6716], ["O", 0.4556, 0.7621, 0.5258], ["Hf", 0.9567, 0.5589, 0.3994], ["O", 0.5071, 0.6687, 0.7772], ["Hf", 0.4171, 0.7799, 0.891], ["O", 0.0309, 0.6172, 0.2402], ["Hf", 0.8709, 0.0372, 0.5232], ["O", 0.4602, 0.505, 0.3957], ["Hf", 0.7885, 0.8145, 0.3346], ["Hf", 0.3011, 0.4703, 0.976], ["O", 0.8834, 0.4714, 0.2552], ["O", 0.2202, 0.3577, 0.2388], ["O", 0.1721, 0.9405, 0.2479], ["O", 0.1444, 0.1516, 0.1136], ["Hf", 0.7614, 0.7536, 0.6076], ["Hf", 0.2022, 0.3283, 0.4137], ["O", 0.5272, 0.06, 0.3582], ["O", 0.6844, 0.4921, 0.8167], ["O", 0.7681, 0.8512, 0.0403], ["O", 0.9622, 0.3557, 0.055], ["O", 0.1364, 0.2409, 0.5639], ["Hf", 0.0588, 0.779, 0.6102], ["O", 0.1538, 0.8525, 0.4643], ["O", 0.6682, 0.8361, 0.4708], ["O", 0.0068, 0.2239, 0.7482], ["O", 0.4193, 0.29, 0.4259], ["O", 0.9396, 0.8397, 0.2513], ["O", 0.3602, 0.5337, 0.1244], ["O", 0.2672, 0.1608, 0.3516], ["O", 0.1174, 0.8028, 0.1058], ["O", 0.0387, 0.3957, 0.4272], ["Hf", 0.5166, 0.8765, 0.3866], ["Hf", 0.1189, 0.7617, 0.3004], ["Hf", 0.4134, 0.6111, 0.2633], ["O", 0.5863, 0.4798, 0.1812], ["O", 0.4712, 0.1064, 0.8609], ["O", 0.4935, 0.762, 0.2471], ["O", 0.2678, 0.6856, 0.3037], ["O", 0.7265, 0.6843, 0.2205], ["O", 0.6535, 0.6152, 0.5999], ["Al", 0.5641, 0.5641, 0.8818], ["Hf", 0.3136, 0.8642, 0.599], ["Hf", 0.1505, 0.7063, 0.954], ["Hf", 0.1822, 0.0165, 0.4041], ["O", 0.6466, 0.9012, 0.2452], ["O", 0.9047, 0.676, 0.6781], ["O", 0.6941, 0.2362, 0.3294], ["O", 0.67, 0.3065, 0.0132], ["O", 0.9334, 0.5008, 0.8823], ["O", 0.6811, 0.8528, 0.7276], ["O", 0.4057, 0.8793, 0.7486], ["O", 0.2685, 0.4377, 0.528], ["O", 0.5096, 0.0189, 0.5918], ["O", 0.8567, 0.211, 0.9401], ["O", 0.7976, 0.0018, 0.3665], ["Hf", 0.3017, 0.2243, 0.1645], ["Al", 0.5021, 0.6456, 0.6207], ["Al", 0.7319, 0.5276, 0.2142], ["Hf", 0.8423, 0.3204, 0.3692], ["O", 0.8991, 0.8595, 0.5422], ["O", 0.5933, 0.0954, 0.087], ["O", 0.7315, 0.0826, 0.638], ["O", 0.4244, 0.5191, 0.6419], ["O", 0.9441, 0.0279, 0.7028], ["O", 0.2187, 0.1257, 0.8141], ["O", 0.7876, 0.5167, 0.0593], ["Hf", 0.6048, 0.0061, 0.7379], ["Al", 0.4774, 0.0422, 0.008], ["O", 0.3562, 0.942, 0.4236], ["O", 0.2615, 0.85, 0.9538], ["Al", 0.9866, 0.5803, 0.7678], ["Hf", 0.1871, 0.9744, 0.0724], ["Hf", 0.6253, 0.787, 0.1007], ["Hf", 0.8402, 0.1553, 0.7657], ["O", 0.5521, 0.671, 0.9958], ["O", 0.0389, 0.055, 0.4899], ["O", 0.2476, 0.7044, 0.6229], ["O", 0.3999, 0.2504, 0.6453]]}, "run_times": ["r²SCAN and HSE06 on the channel's crystal in our DFT code (8 atoms): 28 s on 16 vCPUs (AMD EPYC).", "melt, quench and vibrations of the glass with PET-MAD, 6 runs (116 atoms): 1,861 to 2,797 s each on 4 vCPUs (AMD EPYC).", "r²SCAN relaxation of the glass in our DFT code, 6 runs (116 atoms): 190 to 754 s each on 16 vCPUs (AMD EPYC, Intel Xeon).", "levels of the glass in our DFT code, once with HSE06 and twice with dielectric-dependent PBE0, 6 runs (116 atoms): 586 to 992 s each on 16 vCPUs (AMD EPYC, Intel Xeon).", "melt and quench of the insulator on the channel with PET-MAD, 10 runs (245 atoms): 903 to 2,531 s each on 16 vCPUs (AMD EPYC, Intel Xeon).", "r²SCAN relaxation of the stack in our DFT code, 10 runs (245 atoms): 271 to 1,148 s each on 16 vCPUs (AMD EPYC, Intel Xeon)."]}